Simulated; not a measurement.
{"formula": "Sr2Cu3Zn5", "space_group": "P-4m2", "property": "optical response and colour of a metal", "method": {"name": "r²SCAN", "program": "our DFT code", "known_error": "In our tests on 21 metals, its reflectance near 633 nm missed the measured one by 4 percentage points in the median, but by 19 to 28 in copper, TiN and AuAl₂, and in an earlier test by 38 in VN."}, "notes": ["The spectrum is that of independent particles, without local fields or spin–orbit coupling. The free electrons' damping isn't calculated, but taken as 0.1 eV. The transitions between bands are smeared by 0.1 eV, and their lifetimes, which would smooth peaks and dips, are left out.", "A reflectance is a flat surface's at normal incidence, and the colour is that of its mirror reflection in daylight. They and ε are means over polarisations. The film is free-standing and has that mean ε, and the sunlight is AM1.5G. The sphere is far smaller than the wavelength, and a value for a range is a mean over photon energy.", "r²SCAN puts the filled d bands of Cu too high, so any transitions from them begin too low, in a true metal by some tenths of an eV.", "The lowest plasmon is taken as the first energy at which ε₁ rises through zero with an ε₂ under 2, or under 5 if that zero is sharp. The strongest peak of energy loss can lie far higher. Over 8 eV ε₁ often grazes zero, so the plasmon can be many eV wide, and another zero could have counted. Its energy hasn't been tested against measurement."], "structure": {"cell": {"a": 4.308, "c": 10.249}, "sites": [["Sr", "2g", 0, 0.5, 0.2395], ["Cu", "1a", 0, 0, 0], ["Cu", "2g", 0, 0.5, 0.8823], ["Zn", "1b", 0.5, 0.5, 0], ["Zn", "1c", 0.5, 0.5, 0.5], ["Zn", "1d", 0, 0, 0.5], ["Zn", "2g", 0, 0.5, 0.6369]], "relaxed_in": "r²SCAN", "starting_structure": "a calculated one from the Alexandria database"}, "values": {"unscreened_plasma_energy_of_free_electrons_eV": 5.3, "least_unscreened_plasma_energy_over_polarisations_eV": 4.2, "polarisation_of_plasmon_and_onset": "across c", "lowest_plasmon_eV": 10.8, "interband_onset_eV": null, "reflectance_percent": {"450 nm": 62, "550 nm": 75, "633 nm": 78, "650 nm": 79}, "permittivity_at_633_nm": {"ε1": -17, "ε2": 12}, "interband_ε2": {"0.5 eV": 90, "0.75 eV": 60, "1 eV": 45, "1.25 eV": 31, "1.5 eV": 23, "2 eV": 11, "3 eV": 6.8, "5 eV": 4.0}, "plasmonic_quality_−ε1/ε2_at_633_nm": 1.5, "colour_CIELAB": {"L*": 89, "a*": -1, "b*": 10, "C*": 10}, "sunlight_absorbed_by_an_opaque_piece_percent": 24, "daylight_through_a_10_nm_film_percent": 35, "width_of_hyperbolic_range_eV": 0.0, "absorption_of_a_small_sphere_in_water_um2_per_um3": {"400 to 700 nm": 23, "700 to 1350 nm": 3.0}, "mean_interband_ε2_from_800_to_2500_nm": 47}, "ground_state": {"method": "r²SCAN", "program": "our DFT code", "energy_above_hull_meV_per_atom": 68, "magnetic_order": "none"}, "repeats": [{"of": "a metal's optical spectrum", "report": ["Where the record gives no value, any figure that this repeat has for it isn't a value either.", "Optical spectrum by independent particles, in VASP with r²SCAN, on the structure that r²SCAN relaxed in our DFT code, without local fields or spin–orbit coupling. It takes from our DFT code what the highest bands add to ε₁. The free electrons' damping isn't calculated, but taken as 0.1 eV. VASP smears the transitions by 0.25 eV, against 0.1 in our DFT code, so more of the lowest ones' absorption can show at 0.5 eV.", "The free electrons' plasma energy is 5.23 eV (5.7 across c and 4.0 along c). The plasmon is given for light polarised across c, where the crystal conducts best. With the other transitions, the lowest plasmon lies at 10.89 eV, where that polarisation's ε₁ rises through zero and ε₂, with the free electrons' part, is 0.83.", "The transitions between bands give a mean ε₂ of 103 at 0.5 eV, 44 at 1 eV, 11 at 2 eV, 6.6 at 3 eV and 3.9 at 5 eV. For light polarised across c, their ε₂ is already over 1 at 0.3 eV, the lowest energy that is looked at, so no onset is given. A clear window, in which it stays under 1 just above the plasmon, is looked for only where the plasmon lies under 5 eV.", "At 633 nm (1.96 eV) the mean ε is −17 + 12i, so that −ε₁/ε₂ is 1.4, and a flat surface reflects 77%, as a mean over polarisations.", "It reflects 63% at 450 nm, 74% at 550 nm and 77% at 650 nm. In daylight that is a lightness L* of 89, with a* = 0 (red is positive and green negative) and b* = 8 (yellow is positive and blue negative), for a chroma of 8.", "An opaque piece absorbs 25% of sunlight (AM1.5G), and a free film 10 nm thick, with its ε averaged over directions, would pass 34% of daylight.", "A sphere of it in water, far smaller than the wavelength, has a cross-section for absorption, in μm² for each μm³, of 23 from 400 to 700 nm and 3.0 from 700 to 1350 nm, as means over photon energy. It has no strong, clear peak between 0.5 and 5 eV, but rises to 123 by 5 eV. The sphere's plasmon needs ε₁ near −3.5 and a small ε₂.", "From 800 to 2500 nm the transitions between bands give a mean ε₂ of 49. Within that range their ε₂ is 103 at 0.5 eV, 62 at 0.75 eV, 44 at 1 eV, 33 at 1.25 eV and 23 at 1.5 eV.", "Between 0.3 and 8 eV, ε₁ has opposite signs for two polarisations over no range that is 0.05 eV wide, so it isn't hyperbolic.", "These values are from the mean of the spectra on several k-meshes, whose plasma energies are 5.2, 5.2 and 5.3 eV."]}], "notes_on_the_results": {"notes": ["The free electrons' plasma energy is 5.30 eV (5.8 across c and 4.2 along c). The plasmon is given for light polarised across c, where the crystal conducts best. With the transitions between bands, the lowest plasmon lies at 10.80 eV, where that polarisation's ε₁ rises through zero and ε₂, with the free electrons' part, is 0.84.", "For light polarised across c, the ε₂ of the transitions between bands is already over 1 at 0.3 eV, the lowest energy that is looked at, so no onset is given. A clear window, in which it stays under 1 just above the plasmon, is looked for only where the plasmon lies under 5 eV.", "At 633 nm, depending on the polarisation, it reflects 79% across c and 76% along c, a contrast of 3 points.", "The absorption of a small sphere of it in water has no strong, clear peak between 0.5 and 5 eV, but rises to 115 μm² per μm³ by 5 eV. The sphere's plasmon needs ε₁ near −3.5 and a small ε₂."]}, "run_times": {"this_property": ["Our DFT code, r²SCAN single point with independent-particle optics (10 atoms, 294 k-points, 147-point k-mesh for the optics, 138 bands, k·p interpolation between the k-points): 61 s on 4 vCPUs (AMD EPYC)."]}}